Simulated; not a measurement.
{"formula": "Cu3GeO4", "space_group": "Pmn2_1", "property": "relaxed structure and formation energy", "method": {"name": "r²SCAN+U (U = 3 eV on Cu)", "program": "dft", "known_error": "On oxides, oxysalts and halides of mono- and divalent Cu in our tests, each left out of the fit of its elements' energies, it missed measured formation enthalpies by 0.02 eV per atom on average. Its competing phases and elements may have used one too. Put on one zero, their energies agreed within 0.13 meV per atom in nine of ten, but about one magnetic run in fifty ended in another state."}, "notes": ["A learned potential took the relaxation's first steps, and DFT finished it. No distortion of lower symmetry was looked for, except any that an order of spins or orbitals brings, so the crystal may be unstable against one.", "The hull is built from a list of measured and predicted phases of these elements, in the same method. Most of those were relaxed by a learned potential and then loosely by DFT, which in a few left the potential's cell as it was.", "The energies of the metals with a U, and of O₂, F₂ and Cl₂, each have a shift that is fitted to measured formation enthalpies.", "A label such as Cu1 counts that element's sites, in the structure's order.", "The formation energy is relative to Cu's fitted energy, diamond Ge and O₂'s fitted energy.", "Our list of phases has no other structure of this formula, so none was compared.", "r²SCAN+U can choose the wrong magnetic order, or give one to a crystal that really has none."], "caution": "Some of these results are doubtful; see the notes after them.", "values": {"formation_energy_eV_per_atom": -1.047, "energy_above_hull_meV_per_atom": 91, "band_gap_eV": 0.0, "states_at_fermi_level_per_eV_per_atom": 0.08, "unenhanced_sommerfeld_coefficient_mJ_per_K2_per_mol_of_atoms": 0.2, "density_g_per_cm3": 5.88, "volume_Å3_per_atom": 11.55, "magnetic_order": "ferromagnetic", "kind_of_order_is_decided_in_this_method": false, "net_moment_μB_per_formula_unit": 1.0, "dimensions_of_bonding": 3, "is_polar": true, "nearest_neighbours_Å": {"Ge–O": 1.74, "Cu–O": 1.91}, "neighbours": {"Cu1": "4 O (2 at 1.91, 1 at 2.02 and 1 at 2.21 Å) and 2 Cu at 2.68 Å [CuO₄, with angles of 97, 102, 103 and 146°]", "Cu2": "4 O at 1.98 to 2.23 Å and 2 Cu at 2.68 and 2.81 Å [CuO₄, with angles of 96 to 134°]", "Ge": "4 O (1 at 1.74, 2 at 1.77 and 1 at 1.78 Å) [GeO₄ tetrahedron, angles 104 to 112°]", "O1": "1 Ge at 1.74 Å and 3 Cu (2 at 2.15 and 1 at 2.21 Å)", "O2": "1 Ge at 1.78 Å and 3 Cu (1 at 2.02 and 2 at 2.04 Å)", "O3": "1 Ge at 1.77 Å and 3 Cu (1 at 1.91, 1 at 1.98 and 1 at 2.23 Å)"}, "shortest_distances_of_other_pairs_Å": {"Cu–Ge": 3.07}, "lowest_mixture_of_other_formulas": [{"formula": "Cu2O", "space_group": "Pn-3m", "share_of_atoms": 0.375, "formation_energy_eV_per_atom": -0.575, "structure_is_from": "the Materials Project"}, {"formula": "GeO2", "space_group": "P4_2/mnm", "share_of_atoms": 0.375, "formation_energy_eV_per_atom": -1.917, "structure_is_from": "the Materials Project"}, {"formula": "CuO", "space_group": "C2/c", "share_of_atoms": 0.25, "formation_energy_eV_per_atom": -0.813, "structure_is_from": "the Materials Project"}], "energy_above_that_mixture_meV_per_atom": 91}, "structure": {"cell": {"a": 6.432, "b": 5.514, "c": 5.208}, "sites": [["Cu", "2a", 0, 0.2189, 0], ["Cu", "4b", 0.2187, 0.6332, -0.0035], ["Ge", "2a", 0, 0.8759, 0.4648], ["O", "2a", 0, 0.1726, 0.5794], ["O", "2a", 0, 0.8722, 0.1237], ["O", "4b", 0.2164, 0.7094, 0.5763]], "relaxed_in": "r²SCAN+U (U = 3 eV on Cu)", "before_relaxation": {"source": "a calculated one from the Alexandria database", "space_group": "Pmn2_1", "cell": {"a": 6.481, "b": 5.531, "c": 5.351}, "sites": [["Cu", "2a", 0, 0.2328, 0], ["Cu", "4b", 0.2185, 0.6324, 0.0123], ["Ge", "2a", 0, 0.8771, 0.4563], ["O", "2a", 0, 0.1811, 0.5618], ["O", "2a", 0, 0.8652, 0.1155], ["O", "4b", 0.2142, 0.7091, 0.5746]]}}, "notes_on_the_results": {"notes": ["The states at the Fermi level are averaged over about 0.1 eV. Its bands overlap so little that this average may be what gives it most of them, so they and the Sommerfeld coefficient are only rough.", "The magnetic order is undecided, since the lowest states are too close to rank with confidence.", "The gap depends on the order: in r²SCAN+U and on the same k-points, another state, with opposed spins and no net moment, has a gap of 0.25 eV.", "Occupations of the d shells' natural orbitals, out of 1 for each spin, with U = 3 eV on Cu: Cu1, majority 1.00 × 3, 0.99, 0.98 and minority 1.00 × 2, 0.99 × 2, 0.48; Cu2, majority 1.00 × 2, 0.99 × 2, 0.97 and minority 1.00, 0.99 × 2, 0.98, 0.87.", "The electrons with a U may settle in several states, and this is the lowest that a search found in this cell.", "It has no gap, as the valence and conduction bands overlap, by at least 0.04 eV.", "The crystal comes out as a metal with its U, which suits insulators: a U favours moments, and an order of charges or orbitals that would open a gap can be missed."]}, "run_times": {"relaxation_and_ground_state": ["The learned potential PET-MAD, first guess at the structure, which DFT may not use (16 atoms): 13 s on 4 vCPUs (AMD EPYC).", "r²SCAN+U single point, 9 runs (16 atoms): from 17 s (36 k-points, spin-polarised, light settings) to 51 s (160 k-points, spin-polarised, light settings) on 4 vCPUs (AMD EPYC), summing to 5.0 min.", "r²SCAN+U single point, 13 runs (spin-polarised): from 21 s (16 atoms, 210 k-points, light settings) to 2.0 min (32 atoms, 245 k-points) on 16 vCPUs (AMD EPYC), summing to 8.0 min.", "r²SCAN+U search for the lowest filling of the orbitals, 2 runs (16 atoms, 3×3×3 k-mesh, spin-polarised, light settings): 25 s to 3.0 min each on 4 vCPUs (AMD EPYC).", "r²SCAN+U relaxation (16 atoms, 200 k-points, spin-polarised, 8 steps): 58 s on 16 vCPUs (AMD EPYC).", "r²SCAN+U single point with band energies, 5 runs (16 atoms, 490 k-points, spin-polarised): from 42 s (bands at 18 k-points) to 75 s (bands at 331 k-points) on 16 vCPUs (AMD EPYC), summing to 5.1 min.", "Together these used 4.3 vCPU-hours."]}}